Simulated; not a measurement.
{"property": "binding energies and charge levels of a defect pair", "host": "monoclinic ZrO₂", "formula": "ZrO2", "space_group": "P2_1/c", "defect": "F on a site of O next to an interstitial F", "symbol": "F_O–F_i", "method": "The defects' values and the gaps are calculated by DFT, and not measured. The main ones are the hybrid HSE06's, with PBE0's and r²SCAN's beside them where those were obtained. The program is the DFT code, a plane-wave PAW code, at 420 eV, with one mean-value k-point in each supercell. In every functional the cell is held at r²SCAN's lattice, and the host's sites and the distances between them are r²SCAN's. At each charge r²SCAN relaxed many starts in the small cell (sites, bonds made or broken, spins and random moves), and the best of those in the main cell. HSE06 then relaxed the best few at the charges that might be stable, with further starts where a carrier might settle on one atom. PBE0, whose gap is wider, relaxed HSE06's lowest states again. Charged cells have Kumagai and Oba's correction (Phys. Rev. B 89, 195205), by our own code, with the static permittivity. Band edges are the perfect crystal's in the same functional, a hybrid's from a coarse mesh plus r²SCAN's change to a fine one, and they aren't shifted to the measured gap. As a check of the size, r²SCAN's lowest structures were relaxed again in the large cell. There is no spin–orbit coupling, dispersion term or vibrational energy. Each run's spin is collinear and fixed. Open shells with no net spin were tried only on dangling bonds in a covalent crystal, or where some moments had turned over by themselves. Holes on separate anions were mostly tried only with parallel spins, so their net spin is undecided.", "known_error": "Against 60 measured levels of pairs, most of them in Si and none a deep one in an oxide, this method's HSE06 missed by 0.09 eV on average and by at most 0.42, so close levels or spins may be in the wrong order, and 14 of the 60 came out metastable or at or beyond a band's edge. Against 18 measured binding energies HSE06 missed by 0.21 eV on average and by at most 0.74, nearly always binding too strongly. Other functionals' values weren't checked against measurements. Levels in wide-gap oxides and nitrides are probably less sure, since they move with the share of exact exchange. The large cell moved about 95% of r²SCAN's levels and bindings by 0.09 eV or less, though it tends to move a layered host's further. Searching 61 defects again, with three times the random moves, found a lower state in HSE06 for 5 of them, by 0.2 to 0.5 eV, and at 7 of 183 stable charges.", "definitions": "The two parts are nearest neighbours of their kinds of site, and an interstitial lies beside its partner or on an atom beside it. A binding energy is the separate parts' energy less the pair's, so it's positive where they attract. At a fixed charge the parts share it in the cheapest way that their counted states allow, which may leave a hole (h⁺) or an electron (e⁻) to the crystal. At a given Fermi level each has its own stable charge, and electrons come and go at that level. A neutral defect is the lowest of its neutral state and its charged ones with their carriers given to the crystal, at the band's edge or self-trapped. Each charge has the lowest sites, shape and spin that were found for it, so a level may join states on unlike sites. Levels are thermodynamic. Stable charges, structures and unlabelled values are HSE06's. A level at or just beyond an edge is of a localised state, and may lie inside the real gap, above all where HSE06's is too narrow. Another functional's values are for the same charges, from its own valence band, and may lie outside its own gap. They're left out where no such state was obtained in it, or its lowest isn't counted. A state isn't counted if a carrier has over 30% of its weight spread on the far half of the atoms, so shallow, hydrogen-like levels are missing, and such a donor or acceptor shows as charged across the gap. Nor is one in which the host breaks down at an extreme charge, by joining its anions with more holes than the parts bring or by further atoms leaving their sites, though most that have a milder charge's shape do count, as do most pairs with v_O at +2. Such states weren't searched in full. A state's energy is its cell's less the perfect cell's, with its electrons exchanged at the valence band's top and no reservoir for its atoms. Its nearest atoms are in Å from its middle. An atom's moment is the spin in its share of the cell, which can be a neighbour's dangling bond's. A small v is a vacancy.", "notes_with_values_in_HSE06_unless_they_name_another_method": ["Some of these results are doubtful; see the notes after them."], "band_gap_eV": {"HSE06": 5.21, "PBE0": 5.97, "r2SCAN": 4.16}, "binding_energies": {"at_fixed_charge": [{"reaction": "F_O(+1) + F_i(+1) → F_O–F_i(+2)", "doubt": "Undecided, since in HSE06 it would move by -0.4 eV with the rearranged states that aren't counted.", "binding_eV": {"HSE06": -0.04, "PBE0": -0.05, "r2SCAN": -0.04, "r2SCAN_in_the_large_cell": -0.02}}, {"reaction": "F_O(+1) + F_i(0) → F_O–F_i(+1)", "binding_eV": {"HSE06": 0.05, "PBE0": 0.06, "r2SCAN": 0.09, "r2SCAN_in_the_large_cell": 0.1}}, {"reaction": "F_O(+1) + F_i(-1) → F_O–F_i(0)", "binding_eV": {"HSE06": 0.66, "PBE0": 0.67, "r2SCAN": 0.68, "r2SCAN_in_the_large_cell": 0.7}}, {"reaction": "F_O(0) + F_i(-1) → F_O–F_i(-1)", "binding_eV": {"HSE06": 0.61, "PBE0": 0.62}}], "by_fermi_level_in_HSE06": [{"fermi_level": "the host's own trapped hole's", "reaction": "F_O(+1) + F_i(+1) → F_O–F_i(+2)", "doubt": "Undecided, since in HSE06 it would move by -0.4 eV with the rearranged states that aren't counted.", "binding_eV": {"HSE06": -0.04}}, {"fermi_level": "mid-gap", "reaction": "F_O(+1) + F_i(-1) → F_O–F_i(0)", "binding_eV": {"HSE06": 0.66}}, {"fermi_level": "the conduction band's bottom", "reaction": "F_O(0) + F_i(-1) → F_O–F_i(-1)", "binding_eV": {"HSE06": 0.61}}], "between_neutral_defects_in_HSE06": {"binding_eV": {"HSE06": 4.43}, "with_their_carriers_in_the_crystal": []}}, "stable_charges_in_HSE06": [2, 1, 0, -1], "charge_transition_levels": [{"transition": "(+2/+1)", "above_valence_band_eV": {"HSE06": 0.42, "PBE0": 0.8, "r2SCAN": -0.18, "r2SCAN_in_the_large_cell": -0.18}, "below_conduction_band_in_HSE06_eV": 4.79}, {"transition": "(+1/0)", "above_valence_band_eV": {"HSE06": 0.69, "PBE0": 1.08, "r2SCAN": 0.05, "r2SCAN_in_the_large_cell": 0.07}, "below_conduction_band_in_HSE06_eV": 4.51}, {"transition": "(0/-1)", "above_valence_band_eV": {"HSE06": 5.13, "PBE0": 5.53, "r2SCAN": 4.29}, "below_conduction_band_in_HSE06_eV": 0.08}], "parts_alone": {"F_O": {"stable_charges_in_HSE06": [1, 0], "charge_transition_levels": [{"transition": "(+1/0)", "above_valence_band_eV": {"HSE06": 5.07, "PBE0": 5.48}, "below_conduction_band_in_HSE06_eV": 0.14}]}, "F_i": {"stable_charges_in_HSE06": [1, 0, -1], "charge_transition_levels": [{"transition": "(+1/0)", "above_valence_band_eV": {"HSE06": 0.52, "PBE0": 0.9, "r2SCAN": -0.06, "r2SCAN_in_the_large_cell": -0.05}, "below_conduction_band_in_HSE06_eV": 4.69}, {"transition": "(0/-1)", "above_valence_band_eV": {"HSE06": 1.3, "PBE0": 1.68, "r2SCAN": 0.65, "r2SCAN_in_the_large_cell": 0.66}, "below_conduction_band_in_HSE06_eV": 3.91}]}}, "states": [{"method": "HSE06", "charge": 2, "stable_for_fermi_levels_eV": [0.0, 0.42], "net_spin_μB": 2, "structure": "One F lies on a 3-fold site of O, with 3 Zr at 2.17 to 2.28 Å, 1 F at 2.47 Å and 4 O at 2.47 to 2.71 Å. One F lies between the sites, with 5 O at 2.15 to 2.73 Å, 3 Zr at 2.32 to 2.47 Å and 1 F at 2.47 Å. Those two atoms are 2.47 Å apart. Its largest moments, in μB, are 0.80 on O, 0.66 on O, 0.28 on O and 0.16 on F.", "energy_eV": {"HSE06": -1050.026}, "of_which_Kumagai_Oba_correction_eV": 0.403, "nearest_atoms": ["F -0.43 1.13 0.24", "F 0.43 -1.13 -0.24", "O 0.66 -2.70 -1.70", "Zr 1.43 2.21 0.46", "O -0.16 -2.05 1.67", "Zr -1.66 -0.60 0.96", "Zr -1.19 1.75 -1.82", "Zr 1.33 -3.16 0.44", "Zr 1.76 -0.83 -2.18", "O -2.62 0.54 -0.75", "O 0.56 2.79 -1.41", "O 2.87 -1.97 -0.55", "O -0.76 0.23 2.68", "O 0.02 0.23 -2.47", "O 0.13 3.61 1.18", "O 2.46 0.63 -0.78", "O -2.28 -2.02 -0.50", "O -2.26 3.25 -0.54", "O 1.97 0.65 1.84", "O -0.37 -2.33 3.83"], "next_state_found": {"method": "HSE06", "higher_by_eV": {"HSE06": 0.1}, "net_spin_μB": 2, "structure": "One F lies on a 3-fold site of O, with 3 Zr at 2.19 to 2.31 Å and 6 O at 2.52 to 2.78 Å. One F lies between the sites, with 6 O at 2.12 to 2.65 Å and 3 Zr at 2.27 to 2.54 Å. Those two atoms are 3.25 Å apart. Its largest moments, in μB, are 0.78 on O, 0.72 on O, 0.21 on O, 0.18 on F and 0.11 on O."}}, {"method": "HSE06", "charge": 1, "stable_for_fermi_levels_eV": [0.42, 0.69], "net_spin_μB": 1, "structure": "One F lies between the sites, with 5 O at 2.09 to 2.67 Å, 3 Zr at 2.17 to 2.63 Å and 1 F at 2.24 Å. One F lies 0.64 Å from a 3-fold site of O, with 3 Zr at 2.23 to 2.25 Å, 1 F at 2.24 Å and 5 O at 2.44 to 2.64 Å. Those two atoms are 2.24 Å apart. Its largest moments, in μB, are 0.78 on O and 0.13 on F.", "energy_eV": {"HSE06": -1049.607}, "of_which_Kumagai_Oba_correction_eV": 0.129, "nearest_atoms": ["F 0.35 0.39 -0.99", "F -0.35 -0.39 0.99", "O 0.55 -1.20 -2.32", "Zr 1.58 0.74 -2.75", "Zr -1.81 1.15 0.31", "Zr 0.72 0.70 2.64", "Zr 1.18 -1.58 -0.15", "O -0.53 -0.74 3.40", "O 2.74 -0.41 -1.09", "O 2.14 -0.43 1.52", "O -0.98 1.77 2.17", "O -0.63 2.67 -0.37", "O -0.14 1.83 -3.07", "O -0.58 -2.58 -0.45", "O -2.92 -0.43 1.58", "O 2.29 2.20 -1.32", "O -2.43 -0.39 -1.06"], "next_state_found": {"method": "HSE06", "higher_by_eV": {"HSE06": 0.02}, "net_spin_μB": 1, "structure": "One F lies on a 3-fold site of O, with 3 Zr at 2.17 to 2.27 Å, 1 F at 2.39 Å and 5 O at 2.45 to 2.77 Å. One F lies between the sites, with 4 O at 2.12 to 2.74 Å, 3 Zr at 2.27 to 2.51 Å and 1 F at 2.39 Å. Those two atoms are 2.39 Å apart. Its largest moments, in μB, are 0.71 on O and 0.20 on O."}}, {"method": "HSE06", "charge": 0, "stable_for_fermi_levels_eV": [0.69, 5.13], "net_spin_μB": 0, "structure": "One F lies between the sites, with 1 F at 2.23 Å, 3 Zr at 2.26 to 2.48 Å and 7 O at 2.36 to 2.87 Å. One F lies 0.84 Å from a 3-fold site of O, with 3 Zr at 2.21 to 2.34 Å, 1 F at 2.23 Å and 5 O at 2.40 to 2.62 Å. Those two atoms are 2.23 Å apart.", "energy_eV": {"HSE06": -1048.912}, "of_which_Kumagai_Oba_correction_eV": 0, "nearest_atoms": ["F 0.47 0.60 -0.82", "F -0.47 -0.60 0.82", "Zr 1.09 -1.53 -0.43", "Zr 1.47 0.65 -2.89", "Zr -1.79 1.13 0.06", "Zr 0.69 0.66 2.41", "O 0.47 -1.11 -2.46", "O -0.57 -0.74 3.21", "O -0.73 2.76 -0.57", "O 2.26 2.19 -1.56", "O 2.73 -0.43 -1.32", "O -2.97 -0.45 1.34", "O -0.59 -2.66 -0.70", "O 2.10 -0.43 1.30", "O -0.98 1.73 1.91", "O -0.22 1.77 -3.23", "O 1.76 2.23 1.09", "O -2.43 -0.39 -1.30", "Zr -2.22 -1.93 2.75"], "next_state_found": {"method": "HSE06", "higher_by_eV": {"HSE06": 0.46}, "net_spin_μB": 0, "structure": "One F lies on a 3-fold site of O, with 3 Zr at 2.16 to 2.32 Å and 5 O at 2.50 to 2.75 Å. One F lies between the sites, with 3 Zr at 2.13 to 2.48 Å and 6 O at 2.27 to 2.66 Å. Those two atoms are 4.02 Å apart."}}, {"method": "HSE06", "charge": -1, "stable_for_fermi_levels_eV": [5.13, 5.21], "net_spin_μB": 1, "structure": "One F lies between the sites, with 3 Zr at 2.24 to 2.52 Å, 1 F at 2.27 Å and 7 O at 2.36 to 2.86 Å. One F lies 0.87 Å from a 3-fold site of O, with 3 Zr at 2.19 to 2.35 Å, 1 F at 2.27 Å and 5 O at 2.39 to 2.71 Å. Those two atoms are 2.27 Å apart. Its largest moments, in μB, are 0.52 on Zr.", "energy_eV": {"HSE06": -1043.787}, "of_which_Kumagai_Oba_correction_eV": 0.016, "nearest_atoms": ["F 0.47 0.61 -0.84", "F -0.47 -0.61 0.84", "Zr 1.08 -1.50 -0.42", "Zr 1.45 0.68 -2.88", "Zr -1.83 1.10 0.09", "Zr 0.65 0.71 2.41", "O 0.47 -1.10 -2.47", "O -0.59 -0.71 3.22", "O 2.25 2.22 -1.55", "O 2.73 -0.39 -1.31", "O -0.75 2.82 -0.56", "O -0.59 -2.65 -0.70", "O -2.98 -0.43 1.37", "O 2.09 -0.39 1.30", "O -1.03 1.76 2.01", "O -0.23 1.79 -3.23", "O 1.74 2.27 1.11", "Zr -2.23 -1.90 2.76", "O -2.40 -0.44 -1.35"], "next_state_found": {"method": "HSE06", "higher_by_eV": {"HSE06": 0.1}, "net_spin_μB": 1, "structure": "One F lies between the sites, with 1 F at 2.24 Å, 3 Zr at 2.25 to 2.47 Å and 7 O at 2.36 to 2.87 Å. One F lies 0.85 Å from a 3-fold site of O, with 3 Zr at 2.20 to 2.37 Å, 1 F at 2.24 Å and 5 O at 2.39 to 2.65 Å. Those two atoms are 2.24 Å apart. Its largest moments, in μB, are 0.35 on Zr."}}, {"method": "HSE06", "charge": -2, "stable_for_fermi_levels_eV": null, "net_spin_μB": 0, "structure": "One O lies between the sites, with 3 Zr at 2.00 to 2.34 Å and 2 O at 2.40 to 2.56 Å. One F lies between the sites, with 1 F at 2.24 Å, 3 Zr at 2.28 to 2.38 Å and 7 O at 2.36 to 2.86 Å. One F lies 0.84 Å from a 3-fold site of O, with 3 Zr at 2.22 to 2.27 Å, 1 F at 2.24 Å and 5 O at 2.37 to 2.87 Å. A 3-fold site of O is empty, 1.30 Å from the O, 3.42 Å from the F and 2.69 Å from the F.", "energy_eV": {"HSE06": -1037.172}, "of_which_Kumagai_Oba_correction_eV": 0.136}], "search": {"charges_tried": [-2, -1, 0, 1, 2], "r2SCAN_relaxations_in_the_small_cell": 419, "r2SCAN_relaxations_in_the_main_cell": 36, "HSE06_relaxations": 26}, "host_crystal": {"lattice": "relaxed in r²SCAN", "primitive_cell_Å": ["5.1540 0.0000 -0.0098", "0.0000 5.2256 0.0000", "-0.8618 0.0000 5.2606"], "atoms_Å": ["Zr 0.9036 0.2201 1.5249", "Zr 3.3885 5.0055 3.7259", "Zr 3.8195 2.8328 1.0956", "Zr 0.4727 2.3927 4.1552", "O -0.1904 3.8812 2.7459", "O 4.4826 1.3444 2.5049", "O 4.0516 1.2684 5.1352", "O 0.2405 3.9572 0.1156", "O 1.6574 0.8734 3.4432", "O 2.6348 4.3522 1.8076", "O 2.2039 3.4861 4.4379", "O 2.0883 1.7394 0.8129"], "static_permittivity_in_r2SCAN_xx_yy_zz": [22.5, 21.0, 16.8], "supercells": {"small": {"atoms": 72, "nearest_image_Å": 9.6}, "main": {"atoms": 144, "nearest_image_Å": 12.5, "matrix": [[-1, -2, -1], [1, -2, 1], [-2, 1, 1]], "k_point": [0.23, -0.23, 0.208]}, "large": {"atoms": 288, "nearest_image_Å": 16}}}, "notes_on_the_results": {"notes_with_values_in_HSE06_unless_they_name_another_method": ["F_O–F_i(+2) is metastable: in r²SCAN the same atoms are 1.60 eV lower as another defect, which isn't counted and wasn't itself searched. There: One F lies on a 3-fold site of O, with 3 Zr at 2.18 to 2.26 Å and 6 O at 2.46 to 2.81 Å. One F lies on a 3-fold site of O, with 3 Zr at 2.18 to 2.29 Å and 6 O at 2.51 to 2.75 Å. One O lies 0.79 Å from a 3-fold site of O, with 1 O at 1.47 Å and 3 Zr at 2.21 to 2.39 Å.", "In r²SCAN, at some Fermi levels, the atoms of F_O–F_i are lower as another defect of charge +2, which isn't counted. There: One F lies on a 3-fold site of O, with 3 Zr at 2.18 to 2.26 Å and 6 O at 2.46 to 2.81 Å. One F lies on a 3-fold site of O, with 3 Zr at 2.18 to 2.29 Å and 6 O at 2.51 to 2.75 Å. One O lies 0.79 Å from a 3-fold site of O, with 1 O at 1.47 Å and 3 Zr at 2.21 to 2.39 Å.", "F_i(+1) is metastable: in r²SCAN the same atoms are 1.61 eV lower as another defect, which isn't counted and wasn't itself searched. There: One F lies on a 3-fold site of O, with 3 Zr at 2.17 to 2.27 Å and 5 O at 2.39 to 2.73 Å. One O lies 0.77 Å from a 3-fold site of O, with 1 O at 1.47 Å and 3 Zr at 2.17 to 2.36 Å. Those two atoms are 2.39 Å apart.", "F_i(+1) is metastable: in HSE06 the same atoms are 0.39 eV lower as another defect, which isn't counted and wasn't itself searched. There: One O lies between the sites, with 3 O at 2.06 to 2.31 Å, 3 Zr at 2.28 to 2.73 Å and 1 F at 2.39 Å. One F lies on a 3-fold site of O, with 3 Zr at 2.18 to 2.28 Å and 5 O at 2.39 to 2.70 Å. Those two atoms are 2.39 Å apart. Its largest moments, in μB, are 1.18 on O, 0.43 on O, 0.29 on O and 0.10 on O.", "F_i(0) has more of the host's atoms off their sites than at -1, so its further carriers may be held by the rearranged host as much as by the defect.", "In r²SCAN, at some Fermi levels, the atoms of F_i are lower as another defect of charge +1, which isn't counted. There: One F lies on a 3-fold site of O, with 3 Zr at 2.17 to 2.27 Å and 5 O at 2.39 to 2.73 Å. One O lies 0.77 Å from a 3-fold site of O, with 1 O at 1.47 Å and 3 Zr at 2.17 to 2.36 Å. Those two atoms are 2.39 Å apart.", "In HSE06 the host traps a hole by itself, 0.17 eV from the band's edge, so a further one that a defect holds no more than 0.05 eV deeper isn't counted."]}, "run_times": ["search of many r²SCAN relaxations, four at a time, in the small cell, 9 runs (72 to 73 atoms): 624 to 3,985 s each on 16 vCPUs (AMD EPYC).", "r²SCAN relaxation, in the main cell, 37 runs: 39 to 284 s each on 8 vCPUs (AMD EPYC, Intel Xeon).", "HSE06 band edges, in the primitive cell (12 atoms): 15 s on 32 vCPUs (AMD EPYC).", "r²SCAN band edges, in the primitive cell, 2 runs (12 atoms): 4 to 33 s each on 32 vCPUs (AMD EPYC).", "HSE06 relaxation, in the main cell, 27 runs: 6 to 34 s each on one H100.", "r²SCAN relaxation, in the large cell, 5 runs: 4 to 16 s each on one H100.", "PBE0 relaxation, in the main cell, 5 runs: 6 to 12 s each on one H100.", "PBE0 band edges, in the primitive cell (12 atoms): 13 s on 32 vCPUs (AMD EPYC)."]}